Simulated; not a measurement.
{"formula": "Tl5Se2Cl", "space_group": "P4/ncc", "property": "Bader charges", "method": {"name": "r²SCAN+rVV10, with Bader's analysis of the density", "program": "our DFT code", "known_error": "In our tests on over 100 crystals, our DFT code's and VASP's mean charges of an element differed by 0.01 e in the median, and by about 0.3 e at most, in perchlorates, where our DFT code's match a calculation with all the electrons."}, "notes": ["Sites are numbered by element in the order of the structure's list, and are given only where an element's atoms differ by 0.05 e or more.", "A Bader charge is not an oxidation state: in a salt it's usually smaller, and in an alloy it also counts how the atoms share the space.", "Our own script averages the atoms' charges, and gives any maximum of the density on a bond between two like atoms of a non-metal or metalloid to those atoms.", "The values leave out spin–orbit coupling.", "The remaining notes are on the crystal's structure and ground state.", "Without spin–orbit coupling, a narrow gap in r²SCAN+rVV10 of a compound of Sb, Te, Hg or Tl can be too wide as well as too narrow.", "With spin–orbit coupling a gap in r²SCAN+rVV10 is usually too narrow, so it needn't be nearer the real one than the gap without."], "caution": "The crystal's structure or ground state is in some doubt; see the notes after the results.", "structure": {"origin_choice": 2, "cell": {"a": 8.562, "c": 12.789}, "sites": [["Tl", "4c", 0.25, 0.25, 0.202], ["Tl", "16g", 0.0866, 0.6187, 0.1025], ["Se", "8f", 0.0913, 0.9087, 0.25], ["Cl", "4c", 0.25, 0.25, 0.4505]], "relaxed_in": "r²SCAN+rVV10", "starting_structure": "a calculated one from the Materials Project"}, "values": {"mean_charges_e": {"Tl": 0.5, "Se": -0.89, "Cl": -0.73}, "charges_of_unlike_sites_e": {"Tl1": 0.55, "Tl2": 0.49}, "mean_basin_volumes_Å3": {"Tl": 29.0, "Se": 30.5, "Cl": 28.4}}, "ground_state": {"method": "r²SCAN+rVV10", "program": "our DFT code", "energy_above_hull_meV_per_atom": 0, "magnetic_order": "none"}, "notes_on_the_results": {"notes": ["The remaining notes are on the crystal's structure and ground state.", "Learned potentials relaxed some other structures of this formula and put them higher, and DFT didn't calculate them, so one may still be lower.", "The ground state's band edges weren't searched for again with spin–orbit coupling, so its gap with that may be too wide."]}, "run_times": {"this_property": ["Our DFT code, r²SCAN+rVV10 single point with Bader charges (32 atoms, 36 k-points): 26 s on 16 vCPUs (AMD EPYC)."]}}